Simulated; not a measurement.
{"formula": "Li2CeSnS4", "space_group": "P2/m", "property": "relaxed structure and formation energy", "method": {"name": "r²SCAN", "program": "dft", "known_error": "On compounds other than oxides and halides in our tests, it missed measured formation enthalpies by 0.06 eV per atom and volumes by 1.6% on average. Its competing phases and elements may have used any of our builds. Put on one zero, their energies agreed within 0.13 meV per atom in nine of ten, but about one magnetic run in fifty ended in another state."}, "notes": ["A learned potential took the relaxation's first steps, and DFT finished it. No distortion of lower symmetry was looked for, except any that an order of spins or orbitals brings, so the crystal may be unstable against one.", "The values with spin–orbit coupling rest on a further run, with no atom moved and the spins started along c. All the others leave it out.", "The hull is built from a list of measured and predicted phases of these elements, in the same method. Most of those were relaxed by a learned potential and then loosely by DFT, which in a few left the potential's cell as it was.", "The states at the Fermi level are averaged over about 0.1 eV.", "A label such as Li1 counts that element's sites, in the structure's order.", "The formation energy is relative to bcc Li, fcc Ce, grey Sn and orthorhombic S₈.", "Our list of phases has no other structure of this formula, so none was compared.", "r²SCAN leaves the 4f electron of trivalent Ce at the Fermi level, which can make an insulator a metal. A partly filled 4f shell has several states in r²SCAN, and a calculation can end in one that is up to 0.1 eV per atom above the lowest.", "r²SCAN can give a metal moments that are too large, or that the real one lacks, and can choose the wrong order.", "The moment on Ce is the spin alone, without the orbital moment, which opposes the spin and is usually larger."], "caution": "Some of these results are doubtful; see the notes after them.", "values": {"formation_energy_eV_per_atom": -1.422, "energy_above_hull_meV_per_atom": 79, "cohesive_energy_eV_per_atom": 4.2, "band_gap_eV": 0.0, "states_at_fermi_level_per_eV_per_atom": 0.76, "unenhanced_sommerfeld_coefficient_mJ_per_K2_per_mol_of_atoms": 1.78, "density_g_per_cm3": 3.95, "volume_Å3_per_atom": 21.09, "magnetic_order": "ferromagnetic", "kind_of_order_is_decided_in_this_method": false, "net_moment_μB_per_formula_unit": 0.75, "formation_energy_with_spin_orbit_eV_per_atom": -1.419, "band_gap_with_spin_orbit_eV": 0.0, "states_at_fermi_level_with_spin_orbit_per_eV_per_atom": 0.76, "dimensions_of_bonding": 3, "is_polar": false, "nearest_neighbours_Å": {"Li–S": 2.72, "Sn–S": 2.76, "Ce–S": 2.8}, "neighbours": {"Li1": "6 S (4 at 2.74 and 2 at 2.80 Å) [LiS₆ octahedron, angles 87 to 93°]", "Li2": "6 S (4 at 2.72 and 2 at 2.75 Å) [LiS₆ octahedron, angles 87 to 93°]", "Ce": "6 S (4 at 2.80 and 2 at 2.81 Å) [CeS₆ octahedron]", "Sn": "6 S (2 at 2.76 and 4 at 2.78 Å) [SnS₆ octahedron]", "S1": "3 Li (2 at 2.72 and 1 at 2.80 Å), 1 Sn at 2.76 Å and 2 Ce at 2.80 Å", "S2": "3 Li (2 at 2.74 and 1 at 2.75 Å), 2 Sn at 2.78 Å and 1 Ce at 2.81 Å"}, "shortest_distances_of_other_pairs_Å": {"Li–Ce": 3.84, "Li–Sn": 3.84, "Li–Li": 3.94, "Ce–Ce": 3.94, "Sn–Sn": 3.94, "Ce–Sn": 3.98}, "lowest_mixture_of_other_formulas": [{"formula": "LiCeS2", "space_group": "Pnma", "share_of_atoms": 0.5, "formation_energy_eV_per_atom": -2.09, "structure_is_by_analogy": true}, {"formula": "Li2SnS3", "space_group": "Cc", "share_of_atoms": 0.375, "formation_energy_eV_per_atom": -1.052, "structure_is_by_analogy": true}, {"formula": "SnS", "space_group": "Pnma", "share_of_atoms": 0.125, "formation_energy_eV_per_atom": -0.488, "structure_is_from": "the Materials Project"}], "energy_above_that_mixture_meV_per_atom": 79}, "structure": {"cell": {"a": 6.599, "b": 3.942, "c": 6.925, "beta": 110.49}, "sites": [["Li", "1a", 0, 0, 0], ["Li", "1f", 0, 0.5, 0.5], ["Ce", "1e", 0.5, 0.5, 0], ["Sn", "1g", 0.5, 0, 0.5], ["S", "2m", 0.2444, 0, 0.7408], ["S", "2n", 0.2432, 0.5, 0.2487]], "relaxed_in": "r²SCAN", "before_relaxation": {"source": "a calculated one from the Alexandria database", "space_group": "P2/m", "cell": {"a": 6.526, "b": 3.983, "c": 7.058, "beta": 110.78}, "sites": [["Li", "1a", 0, 0, 0], ["Li", "1f", 0, 0.5, 0.5], ["Ce", "1e", 0.5, 0.5, 0], ["Sn", "1g", 0.5, 0, 0.5], ["S", "2m", 0.2463, 0, 0.7515], ["S", "2n", 0.2459, 0.5, 0.2333]]}}, "notes_on_the_results": {"notes": ["Through its 6 S, Li1 shares edges with 6 Li, 4 Ce and 2 Sn, and corners with 6 Sn. Through its 6 S, Li2 shares edges with 6 Li, 2 Ce and 4 Sn, and corners with 6 Ce. Through its 6 S, Ce shares edges with 6 Li, 2 Ce and 4 Sn, and corners with 6 Li. Through its 6 S, Sn shares edges with 6 Li, 4 Ce and 2 Sn, and corners with 6 Li.", "The Li₂SnS₃ in the mixture lies 8 meV per atom below a measured form, which is in space group C2/c (COD 4002128).", "The magnetic order is undecided, since the lowest states are too close to rank with confidence."]}, "run_times": {"relaxation_and_ground_state": ["The learned potential PET-MAD, first guess at the structure, which DFT may not use (8 atoms): 13 s on 4 vCPUs (Intel Xeon).", "r²SCAN single point, 2 runs (8 atoms): 11 s (54 k-points, spin-polarised) and 18 s (250 k-points, light settings) on 4 vCPUs (Intel Xeon).", "r²SCAN relaxation (8 atoms, 240 k-points, spin-polarised, 7 steps): 99 s on 16 vCPUs (Intel Xeon).", "r²SCAN single point, 21 runs (spin-polarised): from 11 s (8 atoms, 250 k-points, light settings) to 4.7 min (32 atoms, 140 k-points) on 16 vCPUs, summing to 18 min.", "r²SCAN single point with band energies (8 atoms, 560 k-points, bands at 381 k-points, spin-polarised): 44 s on 16 vCPUs (AMD EPYC).", "r²SCAN single point with density of states (8 atoms, 120 k-points, 960-point k-mesh for the density of states, spin-polarised): 27 s on 16 vCPUs (Intel Xeon).", "r²SCAN+SOC single point with density of states (8 atoms, 120 k-points, 960-point k-mesh for the density of states): 4.0 min on 16 vCPUs (Intel Xeon).", "Together these used 6.7 vCPU-hours."]}}